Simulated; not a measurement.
{"formula": "VS2I2", "space_group": "P-1", "property": "magnetic ground state among collinear orders", "method": {"name": "r²SCAN+rVV10", "program": "dft", "known_error": "On insulators without a U in our tests, it told rightly whether a magnet has a net moment or is an antiferromagnet in 124 of 135, missed measured ordered moments by 0.4 μB on average, and gave an order to 9 of 22 that really have none. Its competing phases and elements may have used any of our builds. Put on one zero, their energies agreed within 0.13 meV per atom in nine of ten, but about one magnetic run in fifty ended in another state."}, "notes": ["The moments are spins alone, and a site's is that within a sphere whose radius is about 0.4 of its atom's shortest bond.", "The values with spin–orbit coupling rest on a further run, with no atom moved and the spins started along c. All the others leave it out.", "Without a U, the gap in r²SCAN+rVV10 of a compound with moments on an open d shell can be several times too narrow."], "caution": "Some of these results are doubtful; see the notes after them.", "structure": {"cell": {"a": 6.79, "b": 6.773, "c": 7.802, "alpha": 116.99, "beta": 87.25, "gamma": 117.97}, "sites": [["V", "2i", 0.1256, 0.3724, 0.4991], ["S", "2i", 0.0519, 0.6606, 0.7806], ["S", "2i", 0.2222, 0.6794, 0.3909], ["I", "2i", 0.181, 0.179, 0.7393], ["I", "2i", 0.4178, 0.2267, 0.2617]], "relaxed_in": "r²SCAN+rVV10", "starting_structure": "a calculated one, made by putting other elements into a structure from the Materials Project or the Crystallography Open Database and relaxing it with the learned potential PET-OMat"}, "values": {"magnetic_order": "antiferromagnetic", "kind_of_order_is_decided_in_this_method": true, "net_moment_μB_per_formula_unit": 0.0, "site_moments_μB": {"V": [1.06, -1.06]}, "with_spin_orbit": {"sizes_of_spin_moments_μB": {"V": 1.06}}, "without_it_on_the_same_k_points": {"sizes_of_spin_moments_μB": {"V": 1.06}}, "list_of_orders": [{"order": "the ground state's order (spins opposed in all of the V–V pairs at 2.94 Å, all at 4.51 Å, all at 4.54 Å, none at 6.77 Å, none at 6.79 Å and all at 6.82 Å)", "energy_meV_per_magnetic_atom": -167}, {"order": "spins opposed in all of the V–V pairs at 2.94 Å, none at 4.51 Å, none at 4.54 Å, all at 6.77 Å, all at 6.79 Å and all at 6.82 Å", "energy_meV_per_magnetic_atom": -167}, {"order": "spins opposed in all of the V–V pairs at 2.94 Å, all at 4.51 Å, all at 4.54 Å, none at 6.77 Å, none at 6.79 Å and none at 6.82 Å", "energy_meV_per_magnetic_atom": -167}, {"order": "spins opposed in all of the V–V pairs at 2.94 Å, none at 4.51 Å, all at 4.54 Å, all at 6.77 Å, none at 6.79 Å and none at 6.82 Å", "energy_meV_per_magnetic_atom": -166}, {"order": "parallel spins", "energy_meV_per_magnetic_atom": 0}]}, "ground_state": {"method": "r²SCAN+rVV10", "program": "dft", "energy_above_hull_meV_per_atom": 44}, "notes_on_the_results": {"notes": ["By their coarse meshes of k-points, the list's energies can be several meV off.", "Spins are opposed in all of the V–V pairs at 2.94 Å. The spins form alternating (1 −1 0) layers, 2.8 Å apart.", "This is the lowest state found from 29 collinear starts. The list's distances and energies, per V, are from rougher runs with fewer k-points, on one structure close to the final one. With the two compared states relaxed and with the full k-points, this state lies 91 meV per V below parallel spins. The list leaves out further states, from −166 up."]}}